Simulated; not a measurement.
{"formula": "Be", "space_group": "P6_3/mmc", "property": "formation and cohesive energy", "units": {"cohesive energy": "eV per atom"}, "notes": ["The measured volume is a single paper's, mostly at room temperature, and other papers' can differ from it by 1 or 2%.", "These energies are for 0 K, without zero-point motion, and without spin–orbit coupling unless their method names it.", "The starting structure is a measured one from the Crystallography Open Database, with 2 atoms in the primitive cell.", "A method without structure_from relaxed the crystal itself. Its time sums all of its runs on this crystal, with any search of magnetic orders. A method with structure_from starts from that ground state, whose runs its time leaves out, and so does one with relaxed_again_from, which then relaxes the crystal by its own method. Runs on elements and free atoms, which many crystals share, are mostly left out too. Machines differ, so like runs' times can differ severalfold. K-points are counted before symmetry."], "calculated": {"meta-GGAs": [{"method": "r²SCAN", "program": "our DFT code", "values": {"cohesive energy": 3.8}, "volume_above_measured_percent": -2.5, "vCPU_hours": 0.01, "H100_GPU_hours": 0.0023, "longest_run": "Our DFT code, r²SCAN relaxation (2 atoms, 15,979 k-points, 4 steps): 8 s on one H100 GPU"}, {"method": "r²SCAN", "program": "VASP 6.6.1", "values": {"cohesive energy": 3.8}, "volume_above_measured_percent": -2.2}, {"method": "r²SCAN+rVV10", "program": "our DFT code", "values": {"cohesive energy": 3.89}, "volume_above_measured_percent": -2.6, "vCPU_hours": 0.033, "longest_run": "Our DFT code, r²SCAN+rVV10 relaxation (2 atoms, 15,979 k-points, 4 steps): 13 s on 4 vCPUs (Intel Xeon)"}]}}